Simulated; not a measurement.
{"formula": "TiRuIrGa", "space_group": "F-43m", "property": "Seebeck coefficient against doping and temperature", "of": {"carriers": "electrons"}, "method": {"name": "Boltzmann equation at a constant relaxation time, on r²SCAN's bands with spin–orbit coupling", "program": "The DFT code and BoltzTraP2 26.3.1", "known_error": "In our tests on six undoped semimetals at 300 K, it had the wrong sign in four, and missed the measured coefficients by 9 to 177 μV/K. In later tests with the DFT code on ScAs and WSi₂, whose bands overlap by over 1 eV, it had the right signs, and missed their small coefficients by up to 7 μV/K. In our tests on 18 doped crystals with gaps under 1 eV in r²SCAN, it missed 76 measured coefficients by 24 μV/K in the median, and nine in ten by under 100."}, "notes": ["BoltzTraP2 interpolated the bands from 225 k-points that symmetry leaves distinct, and misses further points near the edges by about 2 meV.", "In an intermetallic compound of a transition metal, HSE06 can make the gap far too wide.", "The undoped values hang on the gap, and the coefficient above all on the assumption that electrons and holes have the same relaxation time.", "Each mass is that of one parabolic band with as many electrons and the same conductivity or Seebeck coefficient. Those are of the electrons alone, and count the undoped crystal's own among them.", "While one sign of carrier conducts, the coefficient depends on how the relaxation time changes with energy, and not on its length. The second set of values has scattering in proportion to the density of states, which in doped crystals missed measurements by more, nearly always falling short, and sometimes had the wrong sign.", "Doping only moves the Fermi level in the static crystal's bands, which is crude at 10²¹ per cm³. Phonon drag and polarons are left out, and whether the crystal can be so doped or so heated isn't calculated.", "The remaining notes are on the crystal's structure and ground state.", "The ground state's two gaps alone don't show whether spin–orbit coupling has inverted the bands.", "In an intermetallic compound, boride, carbide or silicide of a transition metal, the gap in r²SCAN can be too wide as well as too narrow."], "caution": "Some of these results are doubtful; see the notes after them.", "structure": {"cell": {"a": 6.073}, "sites": [["Ti", "4a", 0, 0, 0], ["Ru", "4c", 0.25, 0.25, 0.25], ["Ir", "4d", 0.75, 0.75, 0.75], ["Ga", "4b", 0.5, 0.5, 0.5]], "relaxed_in": "r²SCAN", "starting_structure": "a calculated one from the Open Quantum Materials Database"}, "values": {"net_doping_per_cm3": [1e+18, 1e+19, 1e+20, 1e+21], "seebeck_coefficient_microvolt_per_K": {"300 K": [7, -79, -242, -99], "600 K": [27, 12, -124, -163], "900 K": [40, 35, -22, -181]}, "seebeck_coefficient_with_scattering_by_density_of_states_microvolt_per_K": {"300 K": [135, 151, 49, -57], "600 K": [112, 115, 134, -8], "900 K": [99, 101, 114, 102]}, "conductivity_over_relaxation_time_1e18_per_ohm_m_s": {"300 K": [1.6, 1.5, 4.3, 36], "600 K": [6.6, 6.5, 6.8, 31], "900 K": [14, 14, 13, 28]}, "undoped_seebeck_coefficient_microvolt_per_K": {"300 K": 16, "600 K": 28, "900 K": 40}, "undoped_seebeck_coefficient_with_scattering_by_density_of_states_microvolt_per_K": {"300 K": 133, "600 K": 112, "900 K": 99}, "undoped_conductivity_over_relaxation_time_1e18_per_ohm_m_s": {"300 K": 1.6, "600 K": 6.6, "900 K": 14}, "undoped_carriers_of_each_sign_per_cm3": {"300 K": 1e+19, "600 K": 4.7e+19, "900 K": 1.1e+20}, "fermi_level_above_the_conduction_band_bottom_eV": {"300 K": [-0.08, -0.06, -0.01, 0.08], "600 K": [-0.13, -0.12, -0.08, 0.05], "900 K": [-0.18, -0.18, -0.15, 0.0]}, "conductivity_mass_in_electron_masses": {"300 K": [0.67, 0.67, 0.68, 0.78], "600 K": [0.82, 0.82, 0.83, 0.91], "900 K": [1.0, 1.0, 1.0, 1.1]}, "seebeck_mass_in_electron_masses": {"300 K": [3.5, 3.5, 3.6, 3.5], "600 K": [3.6, 3.6, 3.6, 3.6], "900 K": [3.6, 3.6, 3.6, 3.6]}, "highest_power_factor_over_relaxation_time_1e10_W_per_m_K2_s": {"300 K": 39, "600 K": 84, "900 K": 92}, "doping_at_that_power_factor_per_cm3": {"300 K": 5e+20, "600 K": 1e+21, "900 K": 1e+21}, "seebeck_coefficient_at_that_power_factor_microvolt_per_K": {"300 K": -144, "600 K": -163, "900 K": -181}, "gap_of_these_bands_eV": 0.06}, "ground_state": {"method": "r²SCAN", "program": "dft", "energy_above_hull_meV_per_atom": 0, "magnetic_order": "none"}, "notes_on_the_results": {"notes": ["The undoped crystal's own electrons and holes change the coefficient by 10 μV/K or more up to 10²⁰ per cm³ at 300 K, up to 10²⁰ at 600 K and up to 10²¹ at 900 K, and the second set's often at heavier doping and lower temperature too. Those values, of which some even have their sign reversed, hang on the gap, and on giving electrons and holes the same relaxation time. HSE06 gives these bands a gap of 0.52 eV.", "The bands have a gap of 0.06 eV, against a gap of 0.06 eV without spin–orbit coupling. A narrow gap or an overlap can change much with the method, and these results with it.", "Within 0.3 eV of their bottom, the conduction bands have minima at X (3 valleys) and at X (3 valleys, 0.13 eV higher). Valleys with a barrier of under 15 meV between them count as one.", "The highest power factor is sought among the dopings of 10¹⁷ to 10²¹ per cm³ that give the coefficient the carriers' own sign, and leave the Fermi level within 0.5 eV of the gap. At 600 and 900 K it is still rising at one of those limits."]}, "run_times": {"this_property": ["r²SCAN+SOC single point with band energies, 4 runs (4 atoms, 1,024 k-points): from 14 s (bands at 29 k-points) to 21 s (bands at 35 k-points) on 4 vCPUs (AMD EPYC), summing to 74 s.", "BoltzTraP2, band interpolation and Boltzmann transport (4 atoms, 14 bands, 225 irreducible k-points): 29 s on 4 vCPUs (AMD EPYC).", "BoltzTraP2, band interpolation and search for valleys (4 atoms, 14 bands, 225 irreducible k-points): 29 s on 4 vCPUs (AMD EPYC).", "Together these used 8.8 vCPU-minutes."]}}